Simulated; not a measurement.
{"formula": "Mg2SiO4", "space_group": "Pnma", "property": "relaxed structure and ground state", "method": {"name": "AM05", "program": "VASP 6.6.1", "in_general": "The crystal is relaxed with density functional theory in VASP, a plane-wave PAW code, using AM05, a GGA functional, with spin. DFT starts from a learned potential's guess (PET-MAD or PET-OMat) where that lies near the starting structure, and from the starting structure too where the guess goes far. A few collinear magnetic orders are tried wherever a moment survives, and the relaxation keeps the starting symmetry unless such an order lowers it. All this is at 0 K, for perfectly ordered crystals, without zero-point energy, spin–orbit coupling, a Hubbard U or long-range dispersion forces. VASP gives the energies, forces and stresses, and our own optimiser moves the atoms and the cell, with the stress corrected for the finite cutoff."}, "structure": {"cell": {"a": 10.249, "b": 6.006, "c": 4.771}, "sites": [["Mg", "4a", 0, 0, 0], ["Mg", "4c", 0.2232, 0.25, 0.4919], ["Si", "4c", 0.4066, 0.25, 0.926], ["O", "4c", 0.0536, 0.25, 0.7224], ["O", "4c", 0.4084, 0.25, 0.2668], ["O", "8d", 0.1629, 0.5327, 0.2766]], "relaxed_in": "AM05", "starting_structure": "a measured one from the Crystallography Open Database", "before_relaxation": {"space_group": "Pnma", "cell": {"a": 10.201, "b": 5.983, "c": 4.755}, "sites": [["Mg", "4a", 0, 0, 0], ["Mg", "4c", 0.2227, 0.25, 0.4915], ["Si", "4c", 0.406, 0.25, 0.9264], ["O", "4c", 0.0531, 0.25, 0.7211], ["O", "4c", 0.4084, 0.25, 0.2653], ["O", "8d", 0.1627, 0.5332, 0.2778]]}}, "values": {"volume_Å3_per_atom": 10.49, "density_g_per_cm3": 3.18, "band_gap_eV": 4.8, "least_direct_gap_eV": 4.8, "magnetic_order": "none"}, "measured": ["Measured at an unlisted temperature: a = 10.201 Å, b = 5.983 Å and c = 4.755 Å (Yamazaki and Toraya, Journal of Applied Crystallography, 1999; COD 9014297). The relaxed volume is 1.2% larger. In the measured cell, the relaxed fractional coordinates put every atom within 0.01 Å of its measured place."], "notes_on_the_results": {"notes": ["Relaxed Mg₂SiO₄: space group Pnma, 28 atoms in the primitive cell, 10.49 Å³ per atom, 3.18 g/cm³", "Neighbours: Mg1 has 6 O (2 at 2.08, 2 at 2.09 and 2 at 2.14 Å) [MgO₆ octahedron, angles 75 to 105°]. Mg2 has 6 O at 2.06 to 2.22 Å [MgO₆ octahedron, angles 72 to 110°]. Si has 4 O (1 at 1.63, 2 at 1.65 and 1 at 1.67 Å) [SiO₄ tetrahedron, angles 102 to 116°]. O1 has 1 Si at 1.67 Å and 3 Mg (1 at 2.06 and 2 at 2.08 Å). O2 has 1 Si at 1.63 Å and 3 Mg (2 at 2.09 and 1 at 2.18 Å). O3 has 1 Si at 1.65 Å and 3 Mg (1 at 2.08, 1 at 2.14 and 1 at 2.22 Å). The shortest Mg–Si distance is 2.70 Å, Mg–Mg 3.00 Å and Si–Si 3.63 Å.", "Elemental O couldn't be calculated in AM05, so there is no formation energy.", "Magnetism: no moments survive from a start with parallel spins.", "Band gap (AM05): 4.80 eV, direct, at Γ."]}, "run_times": {"this_calculation": ["VASP, AM05 single point, 2 runs (28 atoms): 57 s (16 k-points, spin-polarised, light settings) and 2.1 min (105 k-points) on 32 vCPUs.", "The learned potential PET-OMat, finite-difference Hessian to precondition DFT's relaxation (28 atoms): 10 s on 4 vCPUs (AMD EPYC).", "VASP, AM05 relaxation (28 atoms, 16 k-points, 3 steps): 2.5 min on 32 vCPUs (AMD EPYC).", "VASP, AM05 single point with band energies (28 atoms, 36 k-points, bands at 76 k-points): 2.7 min on 32 vCPUs (Intel Xeon).", "Together these used 4.4 vCPU-hours."]}}